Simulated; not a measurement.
{"formula": "NH4In(HPO3)2", "space_group": "P6_3mc", "property": "band gap", "method": {"name": "HSE06, without phonons or spin–orbit coupling, but for the values that name the coupling", "program": "dft"}, "structure": {"cell": {"a": 5.456, "c": 13.004}, "sites": [["N", "2b", "1/3", "2/3", 0], ["H", "2a", 0, 0, 0.2439], ["H", "2b", "1/3", "2/3", 0.4384], ["H", "2b", "1/3", "2/3", 0.9214], ["H", "6c", 0.4354, 0.5646, 0.0266], ["In", "2b", "1/3", "2/3", 0.7013], ["P", "2a", 0, 0, 0.1364], ["P", "2b", "1/3", "2/3", 0.3307], ["O", "6c", 0.1542, 0.8458, 0.5996], ["O", "6c", 0.4886, 0.5114, 0.2998]], "relaxed_in": "r²SCAN+rVV10", "starting_structure": "a measured one from the Crystallography Open Database"}, "values": {"band_gap_eV": 6.13, "gap_type": "direct", "valence_top_at": "Γ", "conduction_bottom_at": "Γ", "least_direct_gap_eV": 6.13, "band_gap_with_spin_orbit_eV": 6.13}, "ground_state": {"method": "r²SCAN+rVV10", "program": "dft", "energy_above_hull_meV_per_atom": 12, "band_gap_eV": 4.94, "magnetic_order": "none"}, "notes_on_the_results": {"notes": ["Spin–orbit coupling doesn't change the gap in r²SCAN on this structure, and so is taken not to change HSE06's."], "on_the_method": {"known_error": "In our tests on 19 crystals other than halides to which it gave over 6 eV, HSE06 missed the measured gap, mostly an edge of absorption, by 0.65 eV on average, and was usually too narrow."}}, "run_times": {"this_property": ["HSE06 single point (32 atoms, 32 k-points): 26 s on 16 vCPUs (AMD EPYC).", "r²SCAN single point, 2 runs (32 atoms): 17 s (50 k-points) and 24 s (147 k-points) on 4 vCPUs (AMD EPYC).", "r²SCAN single point with band energies (32 atoms, 50 k-points, bands at 36 k-points): 13 s on 16 vCPUs (AMD EPYC).", "r²SCAN single point with band energies (32 atoms, 50 k-points, bands at 3 k-points): 16 s on 4 vCPUs (AMD EPYC).", "r²SCAN+SOC single point with band energies (32 atoms, 50 k-points, with a search for the band edges over many further k-points): 57 s on 16 vCPUs (AMD EPYC).", "Together these used 29 vCPU-minutes.", "Of these, the runs added for a study of the band edges with spin–orbit coupling (methods run: r²SCAN, r²SCAN+SOC) used 22 vCPU-minutes.", "A calculation may also rest on runs that weren't added for it."]}}